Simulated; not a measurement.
{"formula": "CdS", "space_group": "P4_2/mnm", "property": "lattice thermal conductivity", "of": {"temperature_K": 600}, "method": {"name": "the phonons' Boltzmann equation with three-phonon, four-phonon and isotope scattering, and wave-like tunnelling between branches, on forces from r²SCAN+rVV10", "program": "The DFT code, phono3py 4.13 and FourPhonon 1.3, with our own scripts for the force constants", "known_error": "In our tests near 300 K, some in PBEsol, crystals that were too anharmonic for this method or had imaginary modes came out at 0.3 to 4 times the measured value."}, "notes": ["Wavevectors q are in the reciprocal axes of the conventional cell.", "The remaining notes are on the crystal's structure and ground state.", "The gap in r²SCAN+rVV10 is typically 20 to 30% too narrow, by our tests."], "caution": "Some of these results are doubtful; see the notes after them.", "values": {"conductivity_W_per_m_K": null}, "structure": {"cell": {"a": 7.077, "c": 4.196}, "sites": [["Cd", "4f", 0.1783, 0.1783, 0], ["S", "4g", 0.1852, 0.8148, 0]], "relaxed_in": "r²SCAN+rVV10", "starting_structure": "a calculated one from the Alexandria database"}, "ground_state": {"method": "r²SCAN+rVV10", "program": "dft", "energy_above_hull_meV_per_atom": 47, "magnetic_order": "none"}, "notes_on_the_results": {"notes": ["The conductivity isn't settled, since in displacements as large as thermal motion's at 600 K the cubic forces are 34.6% of the harmonic ones, and we trust force constants of the lattice at rest only up to 30%. Its phonons' widths are on average 5.3% of their frequencies. The fitted force constants give no imaginary phonon.", "The solution itself came to 1.77 W/(m K), as a mean over directions. That and the figures below may be far off, and count as no values. In our tests, crystals that were too anharmonic mostly came out at 0.4 to 0.9 times their measured conductivities, but CuI at 4 times. The force constants were fitted to the forces in 90 randomly displaced supercells, with Born charges found by perturbation theory with r²SCAN.", "By direction, the solution came to 1.57 W/(m K) in the plane of a and b, and 2.17 along c.", "The heat capacity is 1.55 MJ/(m³ K). In displacements as large as classical thermal motion's, the cubic forces are 35% of the harmonic ones. The strongest bonds set that figure, which says little of a loosely held atom. Over all the modes, most of which carry little heat, the phonons' widths are on average 5.3% of their frequencies, and would be 3.0% without four-phonon scattering. Four-phonon collisions make 42% of the scattering of those that carry the heat.", "Half of the heat is carried by phonons below 37 cm⁻¹, and nine tenths below 119, in a spectrum that reaches 326 and whose widest gap runs from 156 to 177. Half is carried by free paths of over 9.6 nm, in modes that hold 3.1% of the heat capacity. Half is carried by phonons that are faster than 1.6 km/s, and half by those that live longer than 5.4 ps. These medians follow whichever modes still carry the heat, so more scattering can raise them.", "By frequency, in steps of 20 cm⁻¹ from zero, the shares of the heat are 21, 32, 20, 8, 3, 5 and 7%, with 3% above 140. By branch, counted from the lowest at each wavevector, the first 6 carry 18, 27, 6, 11, 5 and 4%, and the other 18 together 28%.", "These are the 8 modes with the largest shares of the heat on this mesh of 1,377 wavevectors, each with its number of equivalent wavevectors, its frequency, speed and lifetime, and their joint share: branch 2 at q = (1/9, 0, 1/17), ×8, 12 cm⁻¹, 1.8 km/s, 70 ps, 2.4%; branch 2 at q = (1/9, 0, 0), ×4, 10 cm⁻¹, 1.8 km/s, 100 ps, 2.4%; branch 2 at q = (1/9, 1/9, 1/17), ×8, 15 cm⁻¹, 1.7 km/s, 70 ps, 2.1%; branch 2 at q = (2/9, 1/9, 1/17), ×16, 22 cm⁻¹, 1.7 km/s, 39 ps, 1.9%; branch 4 at q = (1/9, 0, 1/17), ×8, 29 cm⁻¹, 4.1 km/s, 7.1 ps, 1.6%; branch 2 at q = (1/9, 1/9, 0), ×4, 12 cm⁻¹, 1.6 km/s, 93 ps, 1.4%; branch 1 at q = (1/9, 0, 0), ×4, 8 cm⁻¹, 1.6 km/s, 75 ps, 1.3%; branch 4 at q = (0, 0, 1/17), ×2, 22 cm⁻¹, 4.6 km/s, 16 ps, 1.1%. The modes nearest Γ also stand for the longer waves that the mesh misses, so their shares, and those of the lowest frequencies, depend on the mesh. The four-phonon rates are sampled at random, so the lifetime and share of a mode that is scattered mostly that way can be far off.", "It would be 105% higher without four-phonon scattering, 1% higher with one isotope of each element, and 5% lower by relaxation times, which treat every collision as resisting the flow. The rise without four-phonon scattering is more than those collisions' share suggests, partly since it rests on modes with little other scattering, which are sampled coarsely. Tunnelling between modes gives 7% of it, or 0.13 W/(m K), which is left out of the shares of the heat above. Our own correction for the longest sound waves, which phono3py's mesh samples poorly, gives 7% of the conductivity. In grains of 100 nm, whose walls scatter every phonon, it is 1.45 W/(m K), or 82% as much. That includes 0.13 W/(m K) of tunnelling, which was calculated again with the walls' scattering added to the modes' widths. Of the heat in those grains, tunnelling aside, half is carried below 43 cm⁻¹ and nine tenths below 124, and the lowest three branches carry 44%. With tunnelling, the conductivity within such a grain is 1.26 W/(m K) along a, 1.26 along b and 1.84 along c. Tunnelling isn't calculated again for the mean values without four-phonon scattering and with one isotope of each element, but is held at 0.13 W/(m K).", "By the fitted force constants, the lowest optical mode at Γ is 7 cm⁻¹, moving the atoms mostly perpendicular to c, with 79% of its kinetic energy on Cd and 21% on S; and the lowest mode of the waves that double the cell, at X, is 31 cm⁻¹, moving the atoms mostly along c, with 80% of its kinetic energy on Cd and 20% on S. Under 40 cm⁻¹ the fit can be off by tens of cm⁻¹, and can hide a weak instability. A mode can be low because its atoms are heavy, so these shares needn't show which atom is held most loosely.", "At 600 K its phonons are strongly damped. Heat then also shifts their frequencies, which is left out, and can change the value by a third or more.", "In its harmonic spectrum, by frozen waves, a mode at Γ or on the zone's boundary is too soft, beside the calculation's noise, to be sure of its frequency or that it's real.", "The remaining notes are on the crystal's structure and ground state.", "The crystal lies 47 meV per atom above another structure of this formula, a measured one (COD 1011054) in space group P6_3mc."]}, "run_times": {"this_property": ["Drawing of randomly displaced supercells: 1 s on 4 vCPUs (AMD EPYC).", "r²SCAN+rVV10 single point, 76 runs: from 5 s (32 atoms, 2×2×2 k-mesh) to 33 s (40 atoms, 3×3×3 k-mesh) on 16 vCPUs, summing to 14 min.", "r²SCAN+rVV10 single point, 18 runs: from 12 s (24 atoms, 2×2×2 k-mesh) to 20 s (40 atoms, 4 k-points) on 4 vCPUs, summing to 4.7 min.", "r²SCAN DFPT permittivity and Born charges with their ground state (8 atoms, 72 k-points, further k-points of its own for the field's response): 37 s on 4 vCPUs (AMD EPYC).", "phono3py and FourPhonon, phonon Boltzmann transport with three-phonon scattering and randomly sampled four-phonon processes, after a fit of force constants to given forces (8 atoms, 1,377 three-phonon q-points): 3.0 min on 16 vCPUs (AMD EPYC).", "Together these used 4.8 vCPU-hours."]}}